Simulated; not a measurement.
{"fragment": "chd", "formula": "C6H8", "covered_by": "PF3*, 3 in the cell, or 3.0 a nm²", "abbreviations": {"chd": "1,3-cyclohexadiene, C6H8"}, "face": "Rh(111)", "about": "Part of a network of reactions for the thermal atomic layer deposition of Rh on itself. The slab was cut from the crystal at rev-vdW-DF2's lattice (a = 3.811 Å), and is 6.6 Å thick, with its lowest 50% of atoms held. In rev-vdW-DF2's tests of this slab with Cl, CO and an adatom, a finer k-mesh than the energies' moved an energy of adsorption by up to 0.01 eV (0.6%), a wider cell (where the site was the same) by 0.04 eV (2.1%), and more held layers by 0.06 eV (3.0%), where the percentages are of those energies' mean size. The clean slab has no moment in rev-vdW-DF2, but r²SCAN+rVV10 has a magnetic state that is 3 meV an atom lower, which isn't used.", "method": "Plane-wave PAW DFT in our DFT code. rev-vdW-DF2 made the structures and vibrations, from starts that learned potentials proposed, and r²SCAN+rVV10, optB88-vdW and RPBE are single points on those structures. optB88-vdW is close kin to rev-vdW-DF2, so their agreement shows little. RPBE has no dispersion, so it binds large fragments too weakly, to the slab and to each other. A star marks what is adsorbed. Energies are electronic, with no zero-point energy unless they say so. PET-MAD ran with D3 dispersion. The slab is Rh64, with its lowest 32 atoms held, in a cell of 1.01 nm² by 25 Å, with a dipole correction. Its k-mesh is 2×2 shifted for structures and 3×3 shifted for energies, which are extrapolated from a Gaussian smearing of 0.2 eV. Each energy had a search for lower electronic states. rev-vdW-DF2's also tested for a magnet, and the other methods have spin only where it found one. In a bond or a structure the slab's atoms are marked (s) and the layer's (l), and z is from the slab's highest atom under the layer alone. Atoms count as bonded within 1.22 times the sum of their covalent radii plus 0.1 Å, and hollows of different stacking aren't told apart. Wavenumbers are with the slab held still, so by the reduced mass the stretch of a bond to one of its atoms is too low, by up to about half where that atom is much the lighter. The layer is held still too, so the stretch of a heavy atom's bond to one of its light atoms can be several times too low. The layer's copies are spectators, and whatever the equation names is added to them. Every structure has that same count, which stay whole on the slab but are arranged anew, and its energy is taken against the layer alone, as its own search arranged it, which needn't be the lowest way. What is added can squeeze the spectators into the rest of a small cell, which can cost more than on a wide face at this coverage. Only a metal atom that is added, bare or in a complex, may bond to spectators, and not if one of its ligands is their like. Any other bond to one counts as another species, and so as another step. Whether such a layer would form, or last at a process's temperature, isn't tested here.", "the_layer_alone_in_rev-vdW-DF2": {"copies_by_their_bonds": {"P to 1 Rh": 3}}, "known_errors": ["Against 9 binding energies of H, O and small molecules on Ru, Rh and Ir, derived from measurements, the mean absolute error was 0.33 eV (29% of the mean size) in rev-vdW-DF2, 0.49 (43%) in r²SCAN+rVV10, 0.33 (29%) in optB88-vdW and 0.29 (25%) in RPBE. In rev-vdW-DF2, all of them were too strong. RPBE's error is mostly that of NH₃ and two alkanes, which it binds too weakly or not at all. In rev-vdW-DF2, 7 differences between them of over 0.2 eV (0.61 on average) were 25% off, and 100% had the right sign. So rev-vdW-DF2 missed our pass mark (0.2 eV and 25%, with differences under 50% off and 85% right in sign). Trends between faces are barely tested. No measured case had a halogen, a precursor or a large ligand, or was on Mo or a compound.", "That check is of clean faces. Among spectators only two values were checked, water's binding among O on Ru and CO's barrier to burning among O on Rh (with 0.44 of a layer, against the measured 0.5), and the mean absolute error was 0.18 eV (20% of the mean size) in rev-vdW-DF2, 0.33 (37%) in r²SCAN+rVV10, 0.18 (21%) in optB88-vdW and 0.27 (30%) in RPBE. These are too few for a pass.", "A lower arrangement may exist. A fragment that is no step's reactant has seldom had such a start.", "Of 161 random states and tops on covered faces, a search twice as long from another seed found one lower by over 0.1 eV for 29 (18%), by 1.12 eV at most, and only a higher one for 25. It found one for 1 of the 2 that had none.", "In 14 random cases with no spin in the narrower cells, VASP's r²SCAN+rVV10 gave the saddles' heights over their two ends within 0.008 eV of this program's on average (1.0% of their mean size), and 0.04 eV at worst."], "search": "The learned potential PET-MAD relaxed 72 starts, and then 32 changes to the lowest. Some were set aside, as it broke up (4 starts); a spectator broke up (3 starts). Another learned potential relaxed the lowest again. DFT relaxed 5 of the proposed structures.", "reaction": "chd(g) → chd*", "its_energy_eV": {"covered": {"rev-vdW-DF2": -2.3, "r²SCAN+rVV10": -2.73, "optB88-vdW": -2.27, "RPBE": -0.08, "range": "2.65 eV, 144% of their mean size (0.46 eV without RPBE)", "signs": "agree"}, "clean": {"rev-vdW-DF2": -2.4, "r²SCAN+rVV10": -2.81, "optB88-vdW": -2.3, "RPBE": -0.7}}, "rise_from_the_clean_face_eV": {"rev-vdW-DF2": 0.1, "r²SCAN+rVV10": 0.08, "optB88-vdW": 0.04, "RPBE": 0.62, "range": "0.58 eV, 276% of their mean size (0.06 eV without RPBE)", "signs": "agree"}, "in_rev-vdW-DF2": {"bonded": "C to 1 Rh (×4)", "bonded_on_the_clean_face": "C to 1 Rh (×4)", "bonds_to_the_slab_Å": {"C1–Rh(s)": [2.14], "C3–Rh(s)": [2.21], "C5–Rh(s)": [2.17], "C13–Rh(s)": [2.14]}, "own_bonds_Å": {"C1–C3": 1.46, "C3–C5": 1.43, "C5–C7": 1.5, "C7–C10": 1.52, "C1–C13": 1.48, "C10–C13": 1.52}, "bader_charge_e": 0.01, "bader_charges_e": {"C1": -0.08, "C3": -0.09, "C5": -0.08, "C7": 0.04, "C10": 0.05, "C13": -0.09}, "work_function_eV": {"the_layer_alone": 5.61, "with_it": 4.99}, "wavenumbers_cm-1": "117 128 157 202 251 337 377 425 511 524 555 707 787 817 822 854 885 920 931 967 1014 1059 1071 1103 1137 1192 1228 1290 1312 1335 1365 1376 1411 1418 2490 2864 2939 3009 3025 3028 3030 3077", "to_the_nearest_spectators_Å": ["H14–F(l) 2.24", "H4–F(l) 2.30", "H2–P(l) 2.81"], "structure_Å": "C1 0.00 0.00 1.91; H2 0.85 -0.43 2.45; C3 -1.22 -0.79 1.96; H4 -1.13 -1.87 2.17; C5 -2.51 -0.19 2.08; H6 -3.34 -0.86 2.31; C7 -2.66 1.22 2.58; H8 -3.33 1.23 3.45; H9 -3.24 1.86 1.84; C10 -1.33 1.91 2.89; H11 -1.45 3.00 2.89; H12 -1.03 1.63 3.92; C13 -0.19 1.47 1.97; H14 0.75 1.97 2.23; Rh(s) 0.68 -0.31 -0.09; Rh(s) -2.04 -0.33 -0.04; Rh(s) -0.61 2.03 -0.05; F(l) 1.58 3.85 3.10; F(l) -0.25 -3.85 2.92; P(l) 3.64 -0.34 2.11"}, "run_times": ["a search for a fragment's layers with the learned potential PET-MAD (96 atoms): 1,648 s on 16 vCPUs (AMD EPYC).", "anneals by molecular dynamics, and relaxations with a learned potential, and not DFT (76 atoms): 96 s on one shared H100.", "relaxations with a learned potential, and not DFT, 2 runs (76 to 90 atoms): 1 to 2 s each on one shared H100.", "rev-vdW-DF2 relaxation of a slab in our DFT code, 10 runs (76 to 90 atoms): 60 to 234 s each on 16 vCPUs (AMD EPYC, Intel Xeon).", "rev-vdW-DF2 single point on a slab in our DFT code, with a search for lower electronic states, 4 runs (76 to 90 atoms): 34 to 573 s each on 16 vCPUs (AMD EPYC, Intel Xeon).", "a search for a fragment's poses with the learned potential PET-MAD (78 atoms): 771 s on 16 vCPUs (AMD EPYC).", "a search for a fragment's poses among spectators with the learned potential PET-MAD (90 atoms): 460 s on 16 vCPUs (Intel Xeon).", "r²SCAN+rVV10 single point on a slab in our DFT code, with a search for lower electronic states, 2 runs (76 to 90 atoms): 196 to 227 s each on 16 vCPUs (AMD EPYC).", "optB88-vdW single point on a slab in our DFT code, with a search for lower electronic states, 2 runs (76 to 90 atoms): 82 to 133 s each on 16 vCPUs (AMD EPYC, Intel Xeon).", "RPBE single point on a slab in our DFT code, with a search for lower electronic states, 2 runs (76 to 90 atoms): 60 to 69 s each on 16 vCPUs (AMD EPYC, Intel Xeon).", "rev-vdW-DF2 force constants of an adsorbate by finite differences in our DFT code, 3 runs (90 atoms): 568 to 987 s each on 16 vCPUs (AMD EPYC, Intel Xeon)."]}